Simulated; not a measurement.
{"formula": "KAg2PS4", "space_group": "I-42m", "property": "the gap, split-off energies, and Rashba and valley splittings of an insulator", "method": {"name": "a study of the band edges with spin–orbit coupling, starting from the crystal as relaxed in r²SCAN", "program": "dft", "settings": {"functional": "r2SCAN"}, "run_in": "r²SCAN with spin–orbit coupling", "as_run": ["The DFT code calculated the crystal again in r²SCAN with spin–orbit coupling, self-consistently and with no atom moved."], "in_general": "The DFT code finds the band edges self-consistently with spin–orbit coupling, on the ground state's structure. A Rashba or other linear coefficient is half the slope at which the spins' branches part, from where time reversal joins them. In r²SCAN, split-off energies lie typically 5% under the measurements in Carrier and Wei (arXiv:cond-mat/0403409). One giant Rashba splitting matches Sakano's photoemission (arXiv:1205.3005). The gaps are too narrow. The DFT code gives the levels and spins. Our own scripts take their differences and slopes, and take the crystal field out of a split-off energy by Hopfield's model."}, "notes": ["The DFT code calculated the crystal again in r²SCAN with spin–orbit coupling, self-consistently and with no atom moved."], "structure": {"cell": {"a": 6.632, "c": 8.247}, "sites": [["K", "2a", 0, 0, 0], ["Ag", "4d", 0, 0.5, 0.25], ["P", "2b", 0, 0, 0.5], ["S", "8i", 0.1813, 0.1813, 0.3601]], "relaxed_in": "r²SCAN", "starting_structure": "a measured one from the Crystallography Open Database"}, "values": {"band_gap_with_spin–orbit_coupling_in_r²SCAN_in_eV": 1.6, "split-off_energy_of_the_valence_edge_in_r²SCAN_in_eV": null, "spin_splitting_at_the_valence_edge_in_r²SCAN_in_meV": 0, "linear_coefficient_of_the_valence_edge's_spin_splitting_in_r²SCAN_in_eV_Å": 0.04, "share_of_Rashba's_pattern_in_the_valence_edge's_spins_in_r²SCAN_in_%": 0, "share_of_the_valence_edge's_spins_on_one_axis_in_r²SCAN_in_%": null, "overall_share_of_the_valence_edge's_spins_on_one_axis_in_r²SCAN_in_%": null, "split-off_energy_of_the_conduction_edge_in_r²SCAN_in_eV": null, "spin_splitting_at_the_conduction_edge_in_r²SCAN_in_meV": 0, "linear_coefficient_of_the_conduction_edge's_spin_splitting_in_r²SCAN_in_eV_Å": 0.03, "share_of_Rashba's_pattern_in_the_conduction_edge's_spins_in_r²SCAN_in_%": 0, "share_of_the_conduction_edge's_spins_on_one_axis_in_r²SCAN_in_%": null, "overall_share_of_the_conduction_edge's_spins_on_one_axis_in_r²SCAN_in_%": null, "valley_splitting_of_the_valence_edge_in_r²SCAN_in_meV": 0}, "notes_on_the_results": {"notes": ["Band gap with the coupling: 1.60 eV, indirect, from the zone-boundary point k = (0, 0, 1) to Γ, against 1.61 eV without it. Here k is in the reciprocal axes of the conventional cell.", "Without the coupling, neither edge is a threefold level that lies clear of the other bands, so no split-off energy is given.", "Spins at the valence edge: the band's two branches lie within 1 meV of each other. Near the zone-boundary point k = (0, 0, 1) they have no splitting that is linear in k, or one with a coefficient under 0.05 eV Å.", "Spins at the conduction edge: the band's two branches lie within 1 meV of each other. Near Γ they have no splitting that is linear in k, or one with a coefficient under 0.05 eV Å."]}, "run_times": {"this_calculation": ["r²SCAN+SOC single point with band energies (8 atoms, 75 k-points, with a search for the band edges over many further k-points): 27 s on 16 vCPUs (AMD EPYC)."]}}